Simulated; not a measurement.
{"formula": "PdCu2Ag", "space_group": "P4/mmm", "property": "Bader charges", "method": {"name": "r²SCAN, with Bader's analysis of the density", "program": "our DFT code", "known_error": "In our tests on over 100 crystals, our DFT code's and VASP's mean charges of an element differed by 0.01 e in the median, and by about 0.3 e at most, in perchlorates, where our DFT code's match a calculation with all the electrons."}, "notes": ["A Bader charge is not an oxidation state: in a salt it's usually smaller, and in an alloy it also counts how the atoms share the space.", "Our own script averages the atoms' charges, and gives any maximum of the density on a bond between two like atoms of a non-metal or metalloid to those atoms.", "Electrons between the atoms, as in an electride, count as an atom's unless the density has a maximum there."], "structure": {"cell": {"a": 3.966, "c": 3.501}, "sites": [["Pd", "1a", 0, 0, 0], ["Cu", "2e", 0, 0.5, 0.5], ["Ag", "1c", 0.5, 0.5, 0]], "relaxed_in": "r²SCAN", "starting_structure": "a calculated one from the Alexandria database"}, "values": {"mean_charges_e": {"Pd": -0.33, "Cu": 0.19, "Ag": -0.04}, "mean_basin_volumes_Å3": {"Pd": 16.3, "Cu": 11.7, "Ag": 15.4}}, "ground_state": {"method": "r²SCAN", "program": "our DFT code", "energy_above_hull_meV_per_atom": 59, "magnetic_order": "none"}, "run_times": {"this_property": ["Our DFT code, r²SCAN single point with Bader charges (4 atoms, 3,744 k-points): 34 s on 4 vCPUs (Intel Xeon)."]}}